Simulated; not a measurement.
{"formula": "CaAlAs", "space_group": "Pnma", "property": "optical response and colour of a metal", "method": {"name": "r²SCAN", "program": "dft", "known_error": "In our tests on 21 metals, its reflectance near 633 nm missed the measured one by 4 percentage points in the median, but by 19 to 28 in copper, TiN and AuAl₂, and in an earlier test by 38 in VN."}, "notes": ["The spectrum is that of independent particles, without local fields or spin–orbit coupling. The free electrons' damping isn't calculated, but taken as 0.1 eV. The transitions between bands are smeared by 0.1 eV, and their lifetimes, which would smooth peaks and dips, are left out.", "A reflectance is a flat surface's at normal incidence, and the colour is that of its mirror reflection in daylight. They and ε are means over polarisations. The film is free-standing and has that mean ε, and the sunlight is AM1.5G. The sphere is far smaller than the wavelength, and a value for a range is a mean over photon energy."], "caution": "Some of these results are doubtful; see the notes after them.", "values": {"unscreened_plasma_energy_of_free_electrons_eV": null, "polarisation_of_plasmon_and_onset": "none, as they are those of the mean ε", "lowest_plasmon_eV": null, "interband_onset_eV": null, "reflectance_percent": {"450 nm": 43, "550 nm": 39, "633 nm": 38, "650 nm": 38}, "permittivity_at_633_nm": {"ε1": 14, "ε2": 10}, "interband_ε2": {"0.5 eV": 19, "0.75 eV": 7.4, "1 eV": 3.9, "1.25 eV": 3.8, "1.5 eV": 4.3, "2 eV": 10, "3 eV": 16, "5 eV": 9.0}, "colour_CIELAB": {"L*": 69, "a*": 0, "b*": -4, "C*": 4}, "sunlight_absorbed_by_an_opaque_piece_percent": 61, "daylight_through_a_10_nm_film_percent": 33, "width_of_hyperbolic_range_eV": 0.07, "absorption_of_a_small_sphere_in_water_um2_per_um3": {"400 to 700 nm": 8.6, "700 to 1350 nm": 4.8}, "mean_interband_ε2_from_800_to_2500_nm": 6.6}, "structure": {"cell": {"a": 7.236, "b": 4.535, "c": 8.674}, "sites": [["Ca", "4c", 0.1296, 0.25, 0.1684], ["Al", "4c", 0.49, 0.25, 0.9235], ["As", "4c", 0.158, 0.25, 0.8268]], "relaxed_in": "r²SCAN", "starting_structure": "a calculated one from the Alexandria database"}, "ground_state": {"method": "r²SCAN", "program": "dft", "energy_above_hull_meV_per_atom": 84, "magnetic_order": "none"}, "notes_on_the_results": {"notes": ["In this method it is a semimetal, whose few free carriers depend on how the Fermi level is smeared. Their plasma energy comes out about 1.1 eV (0.9 along a, 1.3 along b and 0.9 along c), which is too rough to count as a value, and the plasmon gets none either.", "Up to 8 eV, the mean ε₂ of the transitions between bands has a local peak of 16 at 3.3 eV. It is already over 1 at 0.3 eV, the lowest energy that is looked at, so no onset is given.", "At 633 nm, by axis, ε is 18 + 17i along a, 6.2 + 5.5i along b and 19 + 7.9i along c. Depending on the polarisation, it reflects 47% along a, 27% along b and 41% along c, a contrast of 20 points.", "Between 0.5 and 5 eV, a small sphere of it in water absorbs with its most prominent peak at 1.01 eV, where its cross-section for each volume is 5.5 μm² per μm³ and ε is −2.6 + 7.3i for the polarisation that absorbs most. By 5 eV that cross-section has risen further, to 57. The sphere's plasmon needs ε₁ near −3.5 and a small ε₂.", "From 0.76 eV to 0.83 eV the crystal is hyperbolic: ε₁ is negative for one polarisation and positive for another, and in both larger in size than ε₂. The loss matters least at 0.80 eV, where ε is 13 + 2.8i along a, −13 + 13i along b and 9.3 + 2.9i along c. Its lower end is set by the negative ε₁, and just beyond it ε is −17 + 17i along b. Its upper end is set by the negative ε₁, and just beyond it ε is −11 + 11i along b.", "The remaining notes are on the crystal's structure and ground state.", "The ground state's bands, in r²SCAN, touch or overlap only slightly, and that functional can close a real gap."]}, "run_times": {"this_property": ["r²SCAN single point with independent-particle optics (12 atoms, 224 k-points, 112-point k-mesh for the optics, 156 bands, k·p interpolation between the k-points): 1.7 min on 4 vCPUs (Intel Xeon)."]}}